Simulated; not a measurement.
{"formula": "Mo2CrGe", "space_group": "P4_2/mmc", "property": "altermagnetism and spin splitting", "method": {"name": "r²SCAN", "program": "dft", "known_error": "Its classing of a given order agreed with a second analysis for all 137 antiferromagnets in our tests, so it is as sure as the calculated order and structure."}, "notes": ["The remaining notes are on the crystal's structure and ground state.", "r²SCAN puts the magnetic metals Cr, Fe and Co too low in energy beside many of their compounds, so one that has been made can seem unstable, most of all where that element is among its competing phases.", "r²SCAN can give a metal moments that are too large, or that the real one lacks, and can choose the wrong order."], "values": {"is_altermagnet": false, "largest_spin_moment_within_a_sphere_μB": 2.42}, "structure": {"cell": {"a": 4.922, "c": 4.792}, "sites": [["Mo", "4j", 0.253, 0, 0], ["Cr", "2f", 0.5, 0.5, 0.25], ["Ge", "2c", 0, 0.5, 0]], "relaxed_in": "r²SCAN", "starting_structure": "a calculated one from the Open Quantum Materials Database"}, "ground_state": {"method": "r²SCAN", "program": "dft", "energy_above_hull_meV_per_atom": 48, "magnetic_order": "antiferromagnetic"}, "notes_on_the_results": {"notes": ["In the calculated order, spins are opposed in all of the Cr–Cr pairs at 2.40 Å. The real crystal's pattern can be another.", "It isn't an altermagnet, since an inversion takes one spin's atoms to the other's, which makes the two spins' bands the same at every k-point. None of the orders that were searched is one."]}}